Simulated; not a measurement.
{"formula": "Na5CoO2S", "space_group": "P4/mmm", "property": "infrared spectrum", "method": {"name": "r²SCAN, from the harmonic vibrations at Γ and the Born charges, with those charges from Berry phases, and with the electronic permittivity in HSE06", "program": "dft", "known_error": "In our tests of r²SCAN on 200 measured infrared and Raman lines of 41 crystals, half of the frequencies were within 1.6% and nine in ten within 7%, soft ones worst, but no intensity was compared with a measurement; none of those tests was on a magnet."}, "notes": ["In our tests HSE06's electronic permittivity was 5% below the measured one in MnO, and 7 to 25% below PBEsol+U's in four oxides.", "By symmetry, the optical modes are 2A1g + B1g + 3Eg, seen in Raman spectra alone; 4A2u + 5Eu, seen in infrared spectra alone; and B2u, seen in neither.", "Only a few kinds of bond are examined in naming a mode's motion, so it may also stretch others.", "The lines are at their harmonic, transverse frequencies. Stability away from Γ wasn't calculated. Intensities are areas, averaged over directions and for a mole of the formula as it's written. A relative one has the largest as 100, and is null where symmetry forbids the line. Brackets give the direction of the field that is absorbed. Only the main shares of the kinetic energy are given.", "The remaining notes are on the crystal's structure and ground state.", "r²SCAN can choose the wrong magnetic order, or give one to a crystal that really has none.", "r²SCAN puts the magnetic metals Cr, Fe and Co too low in energy beside many of their compounds, so this crystal's energy above the hull may be too high."], "caution": "The crystal's structure or ground state is in some doubt; see the notes after the results.", "values": {"infrared_active_lines": 9, "strongest_line_cm-1": 757, "its_intensity_km_per_mol": 875, "total_intensity_km_per_mol": 2226, "highest_polar_longitudinal_frequency_cm-1": 816, "lines": [{"frequency_cm-1": 85, "symmetry": "Eg", "relative_intensity": null, "raman_active": true, "kinetic_energy": "Na 88%"}, {"frequency_cm-1": 88, "symmetry": "Eu (⊥ c)", "relative_intensity": 13, "raman_active": false, "kinetic_energy": "Na 83%, S 16%"}, {"frequency_cm-1": 113, "symmetry": "B2u", "relative_intensity": null, "raman_active": false, "kinetic_energy": "Na 100%"}, {"frequency_cm-1": 134, "symmetry": "Eu (⊥ c)", "relative_intensity": 61, "raman_active": false, "kinetic_energy": "Na 57%, S 35%"}, {"frequency_cm-1": 136, "symmetry": "B1g", "relative_intensity": null, "raman_active": true, "kinetic_energy": "Na 100%"}, {"frequency_cm-1": 142, "symmetry": "Eu (⊥ c)", "relative_intensity": 4, "raman_active": false, "kinetic_energy": "Co 53%, S 31%, Na 16%"}, {"frequency_cm-1": 176, "symmetry": "A2u (∥ c)", "relative_intensity": 38, "raman_active": false, "kinetic_energy": "Na 60%, S 19%"}, {"frequency_cm-1": 180, "symmetry": "A2u (∥ c)", "relative_intensity": 1, "raman_active": false, "kinetic_energy": "S 66%, Co 23%"}, {"frequency_cm-1": 187, "symmetry": "Eg", "relative_intensity": null, "raman_active": true, "kinetic_energy": "Na 64%, O 36%"}, {"frequency_cm-1": 195, "symmetry": "A1g", "relative_intensity": null, "raman_active": true, "kinetic_energy": "Na 99%"}, {"frequency_cm-1": 230, "symmetry": "Eu (⊥ c)", "relative_intensity": 4, "raman_active": false, "kinetic_energy": "Na 57%, O 24%"}, {"frequency_cm-1": 310, "symmetry": "A2u (∥ c)", "relative_intensity": 7, "raman_active": false, "kinetic_energy": "Na 89%"}, {"frequency_cm-1": 352, "symmetry": "Eg", "relative_intensity": null, "raman_active": true, "kinetic_energy": "O 52%, Na 48%"}, {"frequency_cm-1": 367, "symmetry": "Eu (⊥ c)", "relative_intensity": 26, "raman_active": false, "kinetic_energy": "O 62%, Na 38%"}, {"frequency_cm-1": 730, "symmetry": "A1g", "relative_intensity": null, "raman_active": true, "kinetic_energy": "O 99%", "motion": "stretches Co–O symmetrically"}, {"frequency_cm-1": 757, "symmetry": "A2u (∥ c)", "relative_intensity": 100, "raman_active": false, "kinetic_energy": "O 69%, Co 30%", "motion": "stretches Co–O antisymmetrically"}]}, "structure": {"cell": {"a": 4.558, "c": 7.973}, "sites": [["Na", "1a", 0, 0, 0], ["Na", "4i", 0, 0.5, 0.2479], ["Co", "1b", 0, 0, 0.5], ["O", "2g", 0, 0, 0.2815], ["S", "1c", 0.5, 0.5, 0]], "relaxed_in": "r²SCAN", "starting_structure": "a measured one from the Crystallography Open Database"}, "ground_state": {"method": "r²SCAN", "program": "dft", "energy_above_hull_meV_per_atom": 6, "magnetic_order": "antiferromagnetic"}, "notes_on_the_results": {"notes": ["The Born charges, as means over directions and each element's atoms, are 1.04 for Na, −0.55 for Co, −1.34 for O and −1.95 for S. A line's dipole needn't follow from the mean Born charges, since their principal values run from −1.91 to 2.16 for Co and from −2.69 to −0.67 for O.", "The remaining notes are on the crystal's structure and ground state.", "Without a U, the gap in r²SCAN of a compound with moments on an open d shell can be several times too narrow."]}, "run_times": {"this_property": ["r²SCAN finite-difference Γ-point phonons with their ground state (18 atoms, 75 k-points, spin-polarised): 16 min on 16 vCPUs (Intel Xeon).", "r²SCAN single point with Berry-phase polarisation, 13 runs (18 atoms, 6×6×6 k-mesh, spin-polarised): 13 s to 6.1 min each on 16 vCPUs, summing to 14 min.", "HSE06 single point (18 atoms, 32 k-points, spin-polarised): 41 s on 16 vCPUs (Intel Xeon).", "HSE06 DFPT permittivity and Born charges with their ground state (18 atoms, 32 k-points, further k-points of its own for the field's response, spin-polarised): 3.8 min on 32 vCPUs (Intel Xeon).", "Together these used 10 vCPU-hours."]}}